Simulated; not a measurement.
{"formula": "Ca2PdZn2", "space_group": "C2/c", "property": "plasma frequency and Fermi velocity", "method": {"name": "r²SCAN", "program": "The DFT code and BoltzTraP2 26.3.1", "known_error": "In our tests on 28 metals, its plasma frequencies missed the measured ones by 13% in the median and were mostly too high, most of all in the magnets Fe and FeSn, at 1.7 and 2.6 times the measured."}, "notes": ["BoltzTraP2 interpolated the bands from 2076 irreducible k-points. The sums over the Fermi surface are at 300 K, without spin–orbit coupling. The plasma frequency is Drude's, unscreened. All electrons are taken to have one mean free path λ, which isn't calculated. Correlations that make electrons heavier are left out."], "structure": {"cell": {"a": 9.861, "b": 5.776, "c": 7.936, "beta": 102.88}, "sites": [["Ca", "8f", 0.1521, 0.1156, 0.154], ["Pd", "4e", 0, 0.6422, 0.25], ["Zn", "8f", 0.123, 0.3795, 0.498]], "relaxed_in": "r²SCAN", "starting_structure": "a calculated one from the Alexandria database"}, "values": {"plasma_frequency_eV": 3.53, "rms_fermi_velocity_1e5_m_per_s": 4.63, "resistivity_times_mean_free_path_1e-16_ohm_m2": 20.6, "lowest_plasma_frequency_eV": 3.18, "highest_plasma_frequency_eV": 3.94, "resistivity_times_mean_free_path_along_best_axis_1e-16_ohm_m2": 18.4, "resistivity_times_mean_free_path_along_worst_axis_1e-16_ohm_m2": 24.1}, "ground_state": {"method": "r²SCAN", "program": "dft", "energy_above_hull_meV_per_atom": 44, "magnetic_order": "none"}, "notes_on_the_results": {"notes": ["The plasma frequency is 3.94 eV at 8° from c, 3.43 along b and 3.18 at 8° from the normal to the bc plane, with a root mean square of 3.53. On their own k-mesh, these sums have 0.49 states per eV and atom at the Fermi level.", "The resistivity times λ is 18.4 × 10⁻¹⁶ Ω m² along c, 20.2 along b and 24.1 normal to the bc plane, with a harmonic mean of 20.6.", "The remaining notes are on the crystal's structure and ground state.", "Another structure of this formula, one from Alexandria in space group Immm, lies 21 meV per atom below the crystal."]}, "run_times": {"this_property": ["r²SCAN single point with band energies, 8 runs (10 atoms, 196 k-points): from 13 s (bands at 93 k-points) to 31 s (bands at 1,038 k-points) on 16 vCPUs, summing to 2.4 min.", "BoltzTraP2, band interpolation and Boltzmann transport, 4 runs (10 atoms, 6 bands): from 3 s (93 irreducible k-points) to 18 s (2,076 irreducible k-points) on 4 vCPUs (Intel Xeon), summing to 30 s.", "Together these used 40 vCPU-minutes."]}}